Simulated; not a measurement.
{"formula": "CaAl", "space_group": "Cmcm", "property": "electric field gradients and quadrupole couplings", "method": {"name": "r²SCAN", "program": "dft", "known_error": "In our tests on 74 crystals, 83 quadrupole couplings of various elements lay typically 10% from the measured ones, and within 25% four times in five, though small ones can be far off."}, "notes": ["The gradients are for atoms at rest. Vzz is the tensor's principal value of largest size. A coupling is the size of eQVzz/h, for the isotope's tabulated quadrupole moment Q (Stone, IAEA, INDC(NDS)-0833, 2021)."], "caution": "Some of these results are doubtful; see the notes after them.", "values": {"sites": {"Ca": {"Vzz_1e21_V_per_m2": 0.84, "asymmetry": 0.76, "isotope": "43Ca", "quadrupole_coupling_size_MHz": 0.832, "highest_NQR_line_MHz": 0.167}, "Al": {"Vzz_1e21_V_per_m2": 2.62, "asymmetry": 0.05, "Vzz_axis": "along a", "isotope": "27Al", "quadrupole_coupling_size_MHz": 9.27, "highest_NQR_line_MHz": 2.78}}}, "structure": {"cell": {"a": 4.072, "b": 11.924, "c": 4.527}, "sites": [["Ca", "4c", 0, 0.1503, 0.25], ["Al", "4c", 0, 0.4367, 0.25]], "relaxed_in": "r²SCAN", "starting_structure": "a calculated one, made by putting other elements into a structure from the Materials Project or the Crystallography Open Database and relaxing it with the learned potential PET-OMat"}, "ground_state": {"method": "r²SCAN", "program": "dft", "energy_above_hull_meV_per_atom": 31, "magnetic_order": "none"}, "notes_on_the_results": {"notes": ["By Löwdin's projections, Al's p orbital along the axis of Vzz holds 0.78 electrons, and the two across it 0.89 each on average. These counts move charge from anions to cations, so they compare only between sites with like neighbours, and to about 0.03 electron. In our tests an imbalance of under 0.2 electron followed the gradient poorly.", "At Ca, a coarser mesh of k-points may change the gradient by up to a quarter, or by 0.04 × 10²¹ V/m² where it is small.", "The remaining notes are on the crystal's structure and ground state.", "Another structure of this formula, one built by analogy with a form of EuAl, in space group Pmmn, lies 31 meV per atom below the crystal."]}, "run_times": {"this_property": ["r²SCAN single point with electric field gradients, 2 runs (4 atoms): 8 s (3,600 k-points) and 13 s (9,408 k-points) on 16 vCPUs (Intel Xeon).", "r²SCAN single point (4 atoms, 1,920 k-points): 18 s on 4 vCPUs (Intel Xeon).", "Together these used 6.8 vCPU-minutes."]}}